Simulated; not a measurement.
{"material": "amorphous SiO₂/largely crystalline HfO₂ with an oxide layer of 75% Sc and 25% Ba", "family": "dipole layers between amorphous silica and largely crystalline hafnia", "design": {"dopant": "Ba", "codopant": "Sc", "share": 75}, "added_cations_1e14_per_cm2": {"Ba": 1.81, "Sc": 5.44}, "method": "Learned potentials made this structure. NEP89 quenched the two films, and PET-MAD relaxed them, and then, with every mass set to 25 u, melted the middle of the stack at 5000 K, held it at 3200 K for 4.5 ps, cooled it to 1400 K in 9 ps and then to 100 K, and relaxed it. r²SCAN at 500 eV (PAW, Γ point, dipole correction) then relaxed it for up to 12 steps, towards 0.12 eV/Å. Atoms tagged 0 stayed where the potentials put them, and those tagged 2 moved as one body. The undoped stacks' and crystalline oxides' values were calculated beforehand in the DFT code, with the same PAW files. A threshold shift is the vacuum step of a blank, which is the same stack with a layer of HfO₂, less this stack's.", "check_against_measurements": "This method missed its check: for six elements, differences between mean shifts were 0.32 V off, where 0.25 was allowed and predicting no change gives 0.44. That supports a large change's direction, and not its size. The other quantities are unchecked. No measured shift was compared for Ba. Measured with Sc alone, in other stacks: −0.05 V for a whole film of its oxide, with fixed charge taken out (Adachi et al., ECS Transactions 11(4), 157, 2007).", "limits": "There is no silicon channel, gate metal or fixed charge, and the layer was put at the interface by hand. The potentials have no explicit long-range electrostatics. PET-MAD's energies favour large dipoles more than r²SCAN's do, so it probably exaggerates differences between layers. The slab's free faces can set its gap. The melt's height is fixed by an assumed volume for each oxide, which the added thickness mostly repeats.", "note": "This is one small glass. Its step scatters from glass to glass by 0.6 to 1.2 V, depending on the layer, so only the mean of many is a prediction. A state's shares are as the DFT code divides it among the atoms, and another division would give other shares.", "zero_of_the_shifts": "The blank only adds HfO₂ to HfO₂, which should shift nothing, yet its vacuum step lies 0.26 ± 0.05 V from that of the stack with no layer, for an unknown cause. So the zero of these shifts is unsure by about that much, and those from the blank were mostly more negative than the measured ones.", "threshold_shift_of_all_cells_V": {"mean": -0.555, "standard_error": 0.081, "cells": 128, "mean_from_the_stack_with_no_layer": -0.291}, "r2SCAN": {"vacuum_step_hafnia_less_silica_eV": 0.741, "slab_gap_eV": 3.598, "highest_filled_state_shares": {"Si": 0.0, "O": 0.96, "Hf": 0.04, "Ba": 0.0, "Sc": 0.0}, "lowest_empty_state_shares": {"Si": 0.25, "O": 0.72, "Hf": 0.0, "Ba": 0.03, "Sc": 0.0}, "threshold_shift_V": -2.114, "largest_force_left_eV_per_angstrom": 0.081, "dopants": {"Ba": {"effective_coordination_number": 5.71, "oxygen_bond_angstrom": 2.735, "share_of_its_oxygens_on_Si": 0.6, "share_of_its_oxygens_on_Hf": 0.4}, "Sc": {"effective_coordination_number": 5.28, "oxygen_bond_angstrom": 2.105, "share_of_its_oxygens_on_Si": 0.33, "share_of_its_oxygens_on_Hf": 0.71}}, "Si_O_Si_bridges": 43, "oxygens_on_one_Si": 10, "O_O_bonds": 0}, "structure_from_the_learned_potentials": {"cell_angstrom": [10.5, 10.5, 29.0], "elements": "Si Si Si O Si O Si O O O O Si Si Si Si O O Si O Si Si O O Si O Si O O Si O O Si O Si O Si Si O Si Si Si O O O O O O O O Si O O O O Si O O O O O O O O O O O O O O O O O O Hf Hf O O O O O O O O O Hf O O O O O O O O Hf O O O Hf O Hf O O Hf O Hf Hf Hf O O O Hf O O Hf Hf O O Hf O O Hf Hf O O O Hf Hf O O Hf Hf O Hf O O O O Hf Hf O O Hf O O O Ba Sc O Ba O O Sc O O Sc O O O O O Sc Sc Sc", "tags": "1011110001110111010111011010011010000100011100000101010010010000010101112111121121112221222121112212112211222222221122221121211112112121121212211111111111111111111", "positions_angstrom": [[3.14, 6.488, 11.685], [4.583, 10.281, 6.259], [5.97, 6.081, 11.191], [7.227, 8.922, 12.471], [8.326, 7.727, 12.198], [8.156, 3.895, 10.26], [7.96, 3.932, 8.645], [3.571, 0.845, 5.501], [2.392, 4.998, 7.763], [0.661, 1.087, 10.738], [5.491, 4.59, 10.742], [8.523, 4.196, 14.136], [2.43, 1.911, 6.018], [1.613, 10.317, 10.466], [5.012, 3.046, 10.593], [2.964, 0.449, 9.781], [4.439, 0.126, 7.862], [3.079, 3.569, 12.695], [9.932, 1.533, 7.517], [7.717, 3.021, 11.579], [9.659, 0.774, 11.309], [4.738, 6.732, 12.0], [4.771, 2.489, 9.04], [2.876, 9.176, 13.159], [6.308, 2.213, 11.179], [3.667, 1.329, 8.664], [3.012, 6.584, 10.029], [2.744, 3.464, 5.59], [8.448, 7.494, 6.816], [9.129, 7.171, 17.475], [2.414, 9.742, 11.713], [3.612, 7.319, 6.546], [2.622, 5.056, 12.18], [7.721, 10.218, 6.077], [0.664, 5.128, 5.897], [2.115, 6.365, 8.595], [6.062, 6.389, 8.285], [8.927, 2.048, 11.971], [2.249, 4.91, 6.138], [8.604, 1.15, 8.371], [9.87, 1.815, 5.914], [3.597, 2.774, 11.321], [0.762, 9.143, 9.689], [9.206, 7.809, 10.772], [9.361, 3.34, 5.576], [0.924, 1.578, 5.449], [7.606, 2.42, 8.186], [9.434, 7.773, 8.094], [8.337, 8.736, 5.775], [10.232, 7.842, 9.51], [4.711, 6.505, 7.424], [1.856, 2.937, 13.517], [7.852, 10.403, 7.69], [5.947, 6.958, 9.792], [9.651, 4.77, 6.32], [9.295, 4.494, 7.892], [4.422, 3.656, 13.55], [6.132, 10.405, 5.732], [3.072, 6.178, 5.49], [9.271, 7.571, 13.518], [4.128, 8.732, 5.96], [7.008, 7.414, 7.51], [8.808, 6.131, 5.985], [6.715, 4.896, 8.274], [2.352, 7.602, 7.556], [0.654, 6.508, 9.295], [8.712, 0.802, 5.334], [2.54, 7.551, 12.798], [2.51, 1.845, 7.645], [8.789, 0.618, 9.893], [7.37, 6.382, 11.902], [9.021, 2.751, 14.816], [8.544, 1.614, 23.593], [3.148, 6.581, 19.52], [5.715, 1.607, 18.367], [6.911, 8.119, 18.65], [3.976, 8.591, 19.795], [8.513, 3.364, 21.638], [6.415, 1.294, 14.675], [3.761, 1.579, 15.742], [0.859, 8.6, 23.666], [1.907, 7.244, 18.143], [4.921, 4.75, 15.995], [6.266, 8.635, 15.982], [4.668, 5.102, 22.122], [8.547, 8.606, 23.602], [8.511, 10.353, 21.646], [0.787, 4.914, 15.956], [5.788, 3.355, 21.826], [3.298, 1.606, 23.604], [8.516, 6.864, 21.637], [6.9, 2.452, 19.605], [0.543, 6.858, 21.837], [3.02, 3.367, 19.623], [0.264, 8.067, 15.778], [7.367, 5.107, 18.657], [3.299, 8.597, 23.593], [7.257, 6.855, 23.219], [4.366, 1.529, 20.061], [9.923, 5.11, 22.124], [1.642, 10.03, 18.101], [3.591, 8.801, 16.283], [7.252, 3.36, 23.219], [3.264, 6.835, 21.644], [8.405, 6.807, 19.389], [3.059, 10.486, 19.56], [9.924, 8.605, 22.135], [3.258, 10.359, 21.648], [3.259, 3.346, 21.639], [3.297, 5.093, 23.599], [9.924, 1.607, 22.131], [0.857, 1.608, 23.661], [0.854, 5.108, 23.656], [7.255, 10.357, 23.227], [5.056, 8.601, 17.632], [9.539, 5.144, 20.008], [0.536, 3.357, 21.84], [2.008, 10.353, 23.236], [6.108, 8.603, 23.65], [0.537, 10.355, 21.853], [0.142, 1.232, 18.189], [5.544, 4.803, 17.876], [6.102, 5.106, 23.648], [8.009, 5.254, 15.223], [8.544, 5.114, 23.589], [8.603, 3.388, 19.44], [5.108, 2.826, 15.239], [4.352, 0.02, 18.042], [6.987, 0.305, 17.506], [2.007, 6.849, 23.229], [0.322, 8.345, 17.929], [9.923, 8.186, 19.784], [4.667, 1.607, 22.128], [9.633, 10.087, 17.682], [6.105, 1.612, 23.651], [9.838, 1.812, 19.986], [9.809, 10.11, 12.374], [4.675, 8.601, 22.126], [0.557, 3.225, 15.013], [5.783, 10.356, 21.842], [1.966, 4.96, 19.483], [2.007, 3.353, 23.227], [5.789, 6.852, 21.828], [4.531, 6.624, 17.913], [1.852, 9.749, 14.274], [5.441, 9.623, 10.828], [7.961, 9.054, 17.093], [8.444, 10.049, 15.172], [2.936, 6.438, 15.619], [6.478, 2.852, 16.864], [0.928, 1.613, 16.256], [7.96, 1.524, 16.127], [4.46, 9.492, 13.317], [4.548, 5.032, 19.937], [2.623, 0.049, 16.133], [4.305, 3.196, 18.097], [10.004, 4.736, 13.751], [1.894, 1.743, 19.25], [9.203, 2.563, 17.62], [7.468, 3.888, 12.915], [9.772, 6.252, 15.387], [10.113, 9.314, 14.256], [6.449, 9.788, 14.342]]}, "structure_after_r2SCAN": {"cell_angstrom": [10.5, 10.5, 29.0], "elements": "Si Si Si O Si O Si O O O O Si Si Si Si O O Si O Si Si O O Si O Si O O Si O O Si O Si O Si Si O Si Si Si O O O O O O O O Si O O O O Si O O O O O O O O O O O O O O O O O O Hf Hf O O O O O O O O O Hf O O O O O O O O Hf O O O Hf O Hf O O Hf O Hf Hf Hf O O O Hf O O Hf Hf O O Hf O O Hf Hf O O O Hf Hf O O Hf Hf O Hf O O O O Hf Hf O O Hf O O O Ba Sc O Ba O O Sc O O Sc O O O O O Sc Sc Sc", "tags": "1011110001110111010111011010011010000100011100000101010010010000010101112111121121112221222121112212112211222222221122221121211112112121121212211111111111111111111", "positions_angstrom": [[3.103, 6.364, 11.643], [4.583, 10.281, 6.259], [5.93, 5.995, 11.176], [7.18, 8.752, 12.32], [8.294, 7.574, 12.107], [8.153, 3.839, 10.254], [7.96, 3.932, 8.645], [3.571, 0.845, 5.501], [2.392, 4.998, 7.763], [0.684, 1.027, 10.761], [5.461, 4.518, 10.695], [8.46, 3.986, 14.072], [2.43, 1.911, 6.018], [1.611, 10.255, 10.432], [4.987, 2.983, 10.595], [2.934, 0.404, 9.721], [4.439, 0.126, 7.862], [2.99, 3.423, 12.56], [9.932, 1.533, 7.517], [7.693, 2.918, 11.537], [9.668, 0.696, 11.287], [4.69, 6.589, 12.007], [4.771, 2.489, 9.04], [2.844, 9.011, 13.071], [6.285, 2.118, 11.124], [3.667, 1.329, 8.664], [3.024, 6.545, 9.994], [2.744, 3.464, 5.59], [8.448, 7.494, 6.816], [9.101, 6.85, 17.222], [2.459, 9.576, 11.592], [3.612, 7.319, 6.546], [2.548, 4.924, 12.062], [7.721, 10.218, 6.077], [0.664, 5.128, 5.897], [2.115, 6.365, 8.595], [6.062, 6.389, 8.285], [8.921, 1.969, 11.926], [2.249, 4.91, 6.138], [8.604, 1.15, 8.371], [9.87, 1.815, 5.914], [3.513, 2.656, 11.179], [0.732, 9.115, 9.637], [9.187, 7.69, 10.712], [9.361, 3.34, 5.576], [0.924, 1.578, 5.449], [7.606, 2.42, 8.186], [9.434, 7.773, 8.094], [8.337, 8.736, 5.775], [10.232, 7.804, 9.496], [4.711, 6.505, 7.424], [1.784, 2.774, 13.373], [7.852, 10.403, 7.69], [5.913, 6.921, 9.798], [9.651, 4.77, 6.32], [9.295, 4.494, 7.892], [4.376, 3.489, 13.335], [6.132, 10.405, 5.732], [3.072, 6.178, 5.49], [9.235, 7.394, 13.405], [4.128, 8.732, 5.96], [7.008, 7.414, 7.51], [8.808, 6.131, 5.985], [6.715, 4.896, 8.274], [2.352, 7.602, 7.556], [0.652, 6.474, 9.272], [8.712, 0.802, 5.334], [2.463, 7.404, 12.732], [2.51, 1.845, 7.645], [8.821, 0.584, 9.859], [7.358, 6.217, 11.841], [8.958, 2.514, 14.665], [8.452, 1.231, 23.301], [3.107, 6.225, 19.24], [5.609, 1.27, 18.068], [6.854, 7.751, 18.392], [3.944, 8.246, 19.502], [8.422, 2.981, 21.347], [6.414, 1.023, 14.378], [3.771, 1.288, 15.458], [0.768, 8.217, 23.374], [1.873, 6.942, 17.895], [4.889, 4.433, 15.751], [6.238, 8.282, 15.75], [4.577, 4.719, 21.831], [8.456, 8.223, 23.31], [8.42, 9.97, 21.355], [0.727, 4.627, 15.834], [5.697, 2.972, 21.534], [3.207, 1.223, 23.313], [8.425, 6.481, 21.345], [6.785, 2.141, 19.286], [0.452, 6.475, 21.545], [2.95, 3.016, 19.334], [0.287, 7.795, 15.575], [7.318, 4.765, 18.398], [3.208, 8.214, 23.301], [7.166, 6.472, 22.927], [4.3, 1.153, 19.763], [9.832, 4.727, 21.832], [1.572, 9.695, 17.857], [3.557, 8.457, 15.983], [7.161, 2.976, 22.927], [3.173, 6.452, 21.353], [8.353, 6.431, 19.134], [2.991, 10.132, 19.301], [9.832, 8.222, 21.844], [3.167, 9.976, 21.356], [3.168, 2.963, 21.347], [3.206, 4.71, 23.307], [9.833, 1.224, 21.839], [0.766, 1.225, 23.369], [0.763, 4.725, 23.365], [7.164, 9.974, 22.935], [4.993, 8.258, 17.375], [9.486, 4.773, 19.714], [0.445, 2.974, 21.548], [1.917, 9.97, 22.944], [6.017, 8.22, 23.359], [0.446, 9.972, 21.561], [0.083, 0.892, 17.948], [5.499, 4.449, 17.624], [6.012, 4.723, 23.356], [7.971, 5.027, 15.173], [8.453, 4.731, 23.298], [8.517, 3.03, 19.173], [5.11, 2.534, 14.952], [4.222, -0.314, 17.716], [6.876, -0.047, 17.231], [1.916, 6.466, 22.938], [0.278, 8.029, 17.71], [9.861, 7.838, 19.536], [4.576, 1.224, 21.837], [9.57, 9.762, 17.426], [6.014, 1.229, 23.36], [9.743, 1.443, 19.706], [9.794, 9.987, 12.292], [4.584, 8.218, 21.834], [0.483, 2.964, 14.888], [5.692, 9.973, 21.55], [1.921, 4.614, 19.16], [1.916, 2.97, 22.936], [5.698, 6.469, 21.536], [4.489, 6.282, 17.64], [1.798, 9.614, 14.129], [5.348, 9.588, 10.798], [7.898, 8.716, 16.892], [8.397, 9.768, 14.991], [2.902, 6.088, 15.408], [6.422, 2.518, 16.592], [0.91, 1.323, 16.04], [7.919, 1.203, 15.912], [4.425, 9.311, 13.209], [4.484, 4.66, 19.645], [2.655, -0.232, 15.988], [4.221, 2.851, 17.799], [9.924, 4.52, 13.623], [1.83, 1.388, 18.998], [9.146, 2.216, 17.358], [7.358, 3.732, 12.881], [9.749, 6.015, 15.256], [10.118, 9.105, 14.152], [6.421, 9.514, 14.181]]}, "run_times": ["melt and quench of 2 cells with the learned potential PET-MAD, 64 runs (163 atoms): 2,089 to 5,390 s each on 4 vCPUs (AMD EPYC, Intel Xeon).", "r²SCAN relaxation, 128 runs (163 atoms): 116 to 1,160 s each on 16 vCPUs (AMD EPYC, Intel Xeon).", "HSE06 single point, 4 runs (163 atoms): 442 to 1,558 s each on 16 vCPUs (AMD EPYC, Intel Xeon)."]}